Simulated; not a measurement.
{"formula": "Ca3Ga3TaSi2O14", "space_group": "P321", "property": "the electronic and static permittivities, Born charges and optical vibrations at Γ", "method": {"name": "the dielectric response, starting from the crystal as relaxed in BLYP", "program": "our DFT code", "run_in": "BLYP", "as_run": ["Our DFT code calculated the response to a field and the vibrations at Γ by perturbation theory in BLYP, for the relaxed crystal."], "by_quantity": ["birefringence: BLYP, of the electrons alone, at long wavelengths; in size", "refractive index: BLYP, of the electrons alone, at long wavelengths"], "in_general": "Perturbation theory gives the electronic permittivity and, except in most magnets, the Born charges. Where it can't take the ground state's functional, another stands in. Harmonic vibrations give the ions' part. Against measurements, r²SCAN's electronic permittivity was typically 5% off (HSE06's 2%), at worst 31% high or 66% low, and the top frequency 3%. Across 120 crystals, r²SCAN's static permittivity was typically 4% off below 20, and 21% above. Our DFT code gives the electrons' response and force constants. A repeat uses VASP. Our own scripts take slopes where runs give only forces or Berry phases, impose symmetry and sum rules, find the modes, and apply Gonze and Lee's formulas."}, "notes": ["Our DFT code calculated the response to a field and the vibrations at Γ by perturbation theory in BLYP, for the relaxed crystal."], "caution": "Some of these results are doubtful; see the notes after them.", "values": {"electronic_permittivity": 3.44, "static_permittivity": null, "refractive_index": 1.855, "birefringence": 0.075, "lowest_optical_vibration_at_Γ_in_cm⁻¹": -18, "highest_vibration_at_Γ_without_the_longitudinal_shift_in_cm⁻¹": 950, "highest_vibration_at_Γ_with_the_longitudinal_shift_in_cm⁻¹": 989}, "structure": {"cell": {"a": 8.309, "c": 5.054}, "sites": [["Ca", "3e", 0.4198, 0, 0], ["Ga", "3f", 0.7392, 0, 0.5], ["Ta", "1a", 0, 0, 0], ["Si", "2d", "1/3", "2/3", 0.5503], ["O", "2d", "1/3", "2/3", 0.232], ["O", "6g", 0.0904, 0.2253, 0.2332], ["O", "6g", 0.1539, 0.672, 0.6887]], "relaxed_in": "BLYP", "starting_structure": "a measured one from the Crystallography Open Database"}, "notes_on_the_results": {"notes": ["Electronic permittivity ε∞, with the ions held: 3.35 in the plane of a and b and 3.63 along c, with a mean of 3.44. Well below the gap and above the vibrations, the mean gives a refractive index of 1.855, and the birefringence is 0.075, with the higher index for a field along c.", "Born charges in e, as means over directions, with their range over an element's sites: Ca +2.51, Ga +3.00, Ta +5.84, Si +3.10, O −2.20 to −1.80.", "The static permittivity is too unsure to count as a result. A polar vibration, at 18i cm⁻¹, is too near zero to tell whether the crystal would distort, since for such a vibration a real frequency under 24 cm⁻¹ can't be told from an imaginary one. From the electrons and the real vibrations alone, the static permittivity would be 10.7 in the plane of a and b and 24.9 along c, with a mean of 15.5.", "Optical vibrations at Γ, without the longitudinal shift, run from 18i to 950 cm⁻¹, and number 66. The lowest one's kinetic energy is 79% Ca and 17% O, and the highest one's 56% O and 44% Si. With the field that a long polar wave brings, the highest frequency in any direction is 989 cm⁻¹.", "By site, the lowest vibration's kinetic energy is 79% Ca and 13% O1."], "on_the_method": {"caveats": ["The static permittivity is too unsure to count as a result. A polar vibration, at 18i cm⁻¹, is too near zero to tell whether the crystal would distort, since for such a vibration a real frequency under 24 cm⁻¹ can't be told from an imaginary one."]}}, "run_times": {"this_calculation": ["Our DFT code, BLYP DFPT Γ-point phonons, permittivity and Born charges with their ground state (23 atoms, 36 k-points, 6×6×6 k-mesh for the field's response in a reduced basis): 5.7 min on 16 vCPUs (AMD EPYC)."]}}